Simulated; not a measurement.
{"formula": "Y3Ru2Ga3", "space_group": "Cmcm", "property": "electric field gradients and quadrupole couplings", "method": {"name": "r²SCAN", "program": "dft", "known_error": "In our tests on 74 crystals, 83 quadrupole couplings of various elements lay typically 10% from the measured ones, and within 25% four times in five, though small ones can be far off."}, "notes": ["The gradients are for atoms at rest. Vzz is the tensor's principal value of largest size. A coupling is the size of eQVzz/h, for the isotope's tabulated quadrupole moment Q (Stone, IAEA, INDC(NDS)-0833, 2021). A site's number counts its element's sites in the structure's order."], "caution": "Some of these results are doubtful; see the notes after them.", "structure": {"cell": {"a": 4.441, "b": 10.079, "c": 14.469}, "sites": [["Y", "4c", 0, 0.1149, 0.25], ["Y", "8f", 0, 0.4102, 0.1074], ["Ru", "8f", 0, 0.2845, 0.5839], ["Ga", "4c", 0, 0.8077, 0.25], ["Ga", "8f", 0, 0.1153, 0.045]], "relaxed_in": "r²SCAN", "starting_structure": "a calculated one from the Alexandria database"}, "values": {"sites": {"Y1": {"Vzz_1e21_V_per_m2": 6.56, "asymmetry": 0.98}, "Y2": {"Vzz_1e21_V_per_m2": -3.41, "asymmetry": 0.61}, "Ru": {"Vzz_1e21_V_per_m2": 4.94, "asymmetry": 0.12, "isotope": "101Ru", "quadrupole_coupling_size_MHz": 55.0, "highest_NQR_line_MHz": 16.4}, "Ga1": {"Vzz_1e21_V_per_m2": -5.67, "asymmetry": 0.2, "Vzz_axis": "along c", "isotope": "69Ga", "quadrupole_coupling_size_MHz": 23.5, "highest_NQR_line_MHz": 11.8}, "Ga2": {"Vzz_1e21_V_per_m2": -4.84, "asymmetry": 0.55, "Vzz_axis": "along a", "isotope": "69Ga", "quadrupole_coupling_size_MHz": 20.0, "highest_NQR_line_MHz": 10.5}}}, "ground_state": {"method": "r²SCAN", "program": "dft", "energy_above_hull_meV_per_atom": 0, "magnetic_order": "none"}, "notes_on_the_results": {"notes": ["By Löwdin's projections, Ga1's p orbital along the axis of Vzz holds 0.86 electrons, and the two across it 0.87 each on average; Ga2's p orbital along the axis of Vzz holds 0.81 electrons, and the two across it 0.77 each on average. These counts move charge from anions to cations, so they compare only between sites with like neighbours, and to about 0.03 electron. In our tests an imbalance of under 0.2 electron followed the gradient poorly.", "At Y1, Y2 and Ru, a coarser mesh of k-points may change the gradient by up to a quarter, or by 0.04 × 10²¹ V/m² where it is small.", "Where the asymmetry is near 1, Vzz's sign and axis say little."]}, "run_times": {"this_property": ["r²SCAN single point with electric field gradients, 2 runs (16 atoms): 9 s (288 k-points) and 32 s (720 k-points) on 16 vCPUs (AMD EPYC).", "r²SCAN single point (16 atoms, 288 k-points): 24 s on 16 vCPUs (AMD EPYC).", "Together these used 17 vCPU-minutes."]}}